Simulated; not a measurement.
{"material": "amorphous SiO₂/largely crystalline HfO₂ with an oxide layer of 75% Al and 25% Sr", "family": "dipole layers between amorphous silica and largely crystalline hafnia", "design": {"dopant": "Al", "codopant": "Sr", "share": 25}, "added_cations_1e14_per_cm2": {"Al": 5.44, "Sr": 1.81}, "method": "Learned potentials made this structure. NEP89 quenched the two films, and PET-MAD relaxed them, and then, with every mass set to 25 u, melted the middle of the stack at 5000 K, held it at 3200 K for 4.5 ps, cooled it to 1400 K in 9 ps and then to 100 K, and relaxed it. r²SCAN at 500 eV (PAW, Γ point, dipole correction) then relaxed it for up to 12 steps, towards 0.12 eV/Å. Atoms tagged 0 stayed where the potentials put them, and those tagged 2 moved as one body. The undoped stacks' and crystalline oxides' values were calculated beforehand in the DFT code, with the same PAW files. A threshold shift is the vacuum step of a blank, which is the same stack with a layer of HfO₂, less this stack's.", "check_against_measurements": "This method missed its check: for six elements, differences between mean shifts were 0.32 V off, where 0.25 was allowed and predicting no change gives 0.44. That supports a large change's direction, and not its size. The other quantities are unchecked. Measured with Al alone, in other stacks: +40 mV for each 10¹⁴/cm² (Suarez-Segovia et al., IEEE Electron Device Letters), and +0.12 V for 0.56 nm of its oxide (Zheng et al., IEEE Transactions on Electron Devices, 2022). Measured with Sr alone, in other stacks: the most negative of five caps of unknown dose (Kirsch et al., Applied Physics Letters, 2008), whose shifts were 0.25 to 0.6 V in size (Sivasubramani et al., VLSI Symposium 2007).", "limits": "There is no silicon channel, gate metal or fixed charge, and the layer was put at the interface by hand. The potentials have no explicit long-range electrostatics. PET-MAD's energies favour large dipoles more than r²SCAN's do, so it probably exaggerates differences between layers. The slab's free faces can set its gap. The melt's height is fixed by an assumed volume for each oxide, which the added thickness mostly repeats.", "note": "This is one small glass. Its step scatters from glass to glass by 0.6 to 1.2 V, depending on the layer, so only the mean of many is a prediction. A state's shares are as the DFT code divides it among the atoms, and another division would give other shares.", "zero_of_the_shifts": "The blank only adds HfO₂ to HfO₂, which should shift nothing, yet its vacuum step lies 0.26 ± 0.05 V from that of the stack with no layer, for an unknown cause. So the zero of these shifts is unsure by about that much, and those from the blank were mostly more negative than the measured ones. This layer's mean shift is negative from the blank and positive from the stack with no layer, so the calculation doesn't show which way it moves a threshold.", "threshold_shift_of_all_cells_V": {"mean": -0.218, "standard_error": 0.081, "cells": 128, "mean_from_the_stack_with_no_layer": 0.046}, "r2SCAN": {"vacuum_step_hafnia_less_silica_eV": -1.928, "slab_gap_eV": 4.306, "highest_filled_state_shares": {"Si": 0.02, "O": 0.95, "Hf": 0.0, "Al": 0.02, "Sr": 0.0}, "lowest_empty_state_shares": {"Si": 0.0, "O": 0.39, "Hf": 0.61, "Al": 0.0, "Sr": 0.0}, "threshold_shift_V": 0.234, "largest_force_left_eV_per_angstrom": 0.062, "dopants": {"Al": {"effective_coordination_number": 4.06, "oxygen_bond_angstrom": 1.793, "share_of_its_oxygens_on_Si": 0.58, "share_of_its_oxygens_on_Hf": 0.32}, "Sr": {"effective_coordination_number": 6.47, "oxygen_bond_angstrom": 2.609, "share_of_its_oxygens_on_Si": 0.64, "share_of_its_oxygens_on_Hf": 0.43}}, "Si_O_Si_bridges": 41, "oxygens_on_one_Si": 14, "O_O_bonds": 0}, "structure_from_the_learned_potentials": {"cell_angstrom": [10.5, 10.5, 29.0], "elements": "Si O O O O O Si O O O O O Si Si O Si O O O Si O O O Si O Si Si Si O O Si Si O Si Si Si O O O Si Si O Si O O Si O O O O O Si O Si O O O O Si O Si O Si O O O O O O O O O O O O O O O Hf Hf O O O O O Hf Hf Hf Hf O O O O O O O Hf O Hf Hf O Hf O Hf Hf O O O O O Hf O O O O O O Hf O O O Hf O O Hf Hf O Hf O O Hf O Hf Hf O Hf O O O O O O Hf Hf Al O Al O O Sr O Al Al O O O O Al O O O Sr Al", "tags": "1101111100111111100001001000011101100010000010000010101010100010111001111112221212212121112122112122222122211121121221121211111222122122111222111111111111111111111", "positions_angstrom": [[9.768, 2.566, 11.735], [0.27, 6.628, 12.247], [5.498, 1.942, 7.914], [4.984, 7.999, 12.17], [8.237, 2.042, 11.893], [3.789, 7.925, 9.806], [2.588, 6.901, 9.518], [0.904, 4.05, 14.163], [8.62, 5.064, 6.814], [3.021, 6.167, 8.12], [3.14, 1.573, 12.614], [6.783, 4.15, 11.249], [5.211, 7.851, 10.57], [6.924, 2.886, 12.277], [2.557, 6.017, 13.541], [9.507, 5.689, 12.579], [5.827, 6.315, 10.573], [2.45, 4.68, 5.911], [6.457, 4.384, 8.143], [3.416, 8.642, 6.375], [3.221, 0.674, 7.554], [8.188, 5.736, 9.397], [1.993, 8.897, 7.171], [6.089, 3.212, 7.091], [9.18, 5.874, 14.135], [8.752, 9.887, 7.436], [2.376, 6.126, 6.605], [6.188, 8.374, 7.926], [5.011, 3.895, 6.088], [3.829, 1.907, 10.03], [1.855, 6.845, 12.287], [4.238, 1.314, 11.482], [9.232, 0.253, 6.136], [7.278, 5.596, 10.719], [2.31, 4.709, 14.48], [0.744, 7.982, 7.697], [3.233, 3.182, 7.906], [9.786, 8.64, 7.608], [1.138, 7.597, 9.229], [7.53, 5.58, 7.93], [8.826, 3.444, 6.715], [0.48, 1.343, 7.754], [0.002, 1.269, 6.194], [3.533, 9.895, 5.344], [2.444, 6.1, 10.93], [3.462, 3.5, 6.307], [7.404, 2.807, 6.244], [4.726, 8.61, 7.308], [8.807, 0.345, 8.755], [3.287, 2.171, 5.4], [4.238, 7.846, 15.674], [3.953, 1.818, 8.455], [0.169, 1.917, 12.89], [2.821, 0.724, 5.947], [5.147, 5.251, 15.797], [9.991, 2.781, 5.787], [5.619, 1.994, 12.033], [9.069, 2.975, 8.257], [4.989, 6.692, 16.512], [6.768, 6.92, 7.508], [9.789, 1.638, 8.814], [0.836, 6.633, 6.767], [0.436, 2.477, 14.4], [7.237, 9.408, 7.262], [4.355, 10.242, 11.248], [10.295, 2.017, 10.299], [9.722, 4.201, 11.916], [3.229, 7.18, 5.694], [1.272, 0.677, 5.433], [8.142, 6.293, 11.885], [7.01, 3.534, 13.77], [6.214, 8.619, 9.539], [3.984, 3.589, 17.817], [1.143, 0.408, 17.839], [1.127, 1.798, 19.937], [10.095, 5.357, 23.606], [2.038, 5.363, 23.646], [7.606, 3.615, 21.838], [2.408, 1.791, 18.359], [0.89, 0.107, 23.226], [8.967, 0.09, 17.964], [10.132, 3.606, 21.649], [2.039, 8.856, 23.646], [9.218, 3.612, 18.014], [4.839, 5.369, 23.587], [10.422, 0.018, 19.49], [3.47, 8.862, 22.111], [10.474, 3.572, 19.611], [8.002, 6.848, 15.404], [6.477, 7.052, 17.127], [4.841, 1.868, 23.589], [6.179, 8.795, 19.182], [10.132, 7.109, 21.65], [4.88, 7.114, 21.629], [8.937, 8.887, 19.897], [6.783, 3.379, 18.801], [8.723, 5.364, 22.134], [0.964, 8.821, 19.506], [8.722, 1.865, 22.133], [0.89, 7.109, 23.228], [7.608, 7.116, 21.838], [6.131, 0.117, 23.221], [4.839, 8.866, 23.585], [2.297, 5.325, 18.186], [0.891, 3.608, 23.228], [2.352, 0.109, 21.828], [4.88, 3.612, 21.633], [3.885, 0.323, 17.82], [8.724, 8.475, 16.124], [6.203, 5.606, 19.522], [6.132, 3.616, 23.221], [9.017, 1.855, 19.989], [8.796, 7.0, 18.178], [7.279, 5.366, 23.65], [3.945, 1.901, 19.936], [2.354, 3.612, 21.831], [10.095, 8.865, 23.605], [7.879, 8.866, 17.898], [6.338, 0.862, 18.407], [2.041, 1.858, 23.645], [1.005, 5.348, 19.806], [6.132, 7.116, 23.218], [8.984, 5.233, 20.019], [1.391, 3.51, 18.058], [5.006, 7.199, 19.57], [7.831, 5.177, 18.31], [7.853, 4.907, 16.228], [3.471, 1.861, 22.114], [7.282, 1.868, 23.656], [7.604, 0.118, 21.839], [5.024, 3.787, 19.55], [7.279, 8.868, 23.651], [3.47, 5.364, 22.113], [4.92, 10.461, 19.499], [2.351, 7.112, 21.826], [8.722, 8.867, 22.132], [6.489, 7.619, 14.41], [3.6, 3.728, 14.225], [3.665, 5.354, 19.949], [4.879, 0.115, 21.632], [10.099, 1.858, 23.602], [10.13, 0.105, 21.646], [10.394, 7.129, 19.477], [8.081, 1.919, 18.124], [5.408, 8.982, 14.953], [2.272, 8.372, 12.459], [3.768, 9.265, 12.552], [4.203, 10.062, 14.113], [2.565, 4.937, 16.077], [5.241, 5.706, 13.225], [9.531, 2.581, 15.176], [7.952, 3.351, 15.287], [5.679, 1.008, 16.656], [3.737, 8.826, 19.964], [4.463, 1.966, 15.721], [6.206, 9.905, 16.197], [3.994, 6.684, 17.845], [4.15, 3.779, 16.0], [1.715, 1.682, 15.035], [1.105, 6.821, 17.776], [7.092, 2.161, 16.319], [2.285, 8.874, 17.282], [3.358, 1.507, 14.332]]}, "structure_after_r2SCAN": {"cell_angstrom": [10.5, 10.5, 29.0], "elements": "Si O O O O O Si O O O O O Si Si O Si O O O Si O O O Si O Si Si Si O O Si Si O Si Si Si O O O Si Si O Si O O Si O O O O O Si O Si O O O O Si O Si O Si O O O O O O O O O O O O O O O Hf Hf O O O O O Hf Hf Hf Hf O O O O O O O Hf O Hf Hf O Hf O Hf Hf O O O O O Hf O O O O O O Hf O O O Hf O O Hf Hf O Hf O O Hf O Hf Hf O Hf O O O O O O Hf Hf Al O Al O O Sr O Al Al O O O O Al O O O Sr Al", "tags": "1101111100111111100001001000011101100010000010000010101010100010111001111112221212212121112122112122222122211121121221121211111222122122111222111111111111111111111", "positions_angstrom": [[9.809, 2.345, 11.744], [0.227, 6.408, 12.317], [5.498, 1.942, 7.914], [5.001, 7.87, 12.192], [8.28, 1.807, 11.842], [3.793, 7.781, 9.887], [2.555, 6.826, 9.534], [1.014, 3.707, 14.091], [8.62, 5.064, 6.814], [3.021, 6.167, 8.12], [3.212, 1.407, 12.665], [6.824, 3.953, 11.231], [5.243, 7.696, 10.59], [6.977, 2.661, 12.241], [2.53, 5.789, 13.535], [9.494, 5.432, 12.637], [5.848, 6.159, 10.617], [2.45, 4.68, 5.911], [6.457, 4.384, 8.143], [3.416, 8.642, 6.375], [3.221, 0.674, 7.554], [8.186, 5.686, 9.411], [1.993, 8.897, 7.171], [6.089, 3.212, 7.091], [9.181, 5.508, 14.2], [8.752, 9.887, 7.436], [2.376, 6.126, 6.605], [6.188, 8.374, 7.926], [5.011, 3.895, 6.088], [3.841, 1.833, 10.04], [1.81, 6.615, 12.289], [4.246, 1.166, 11.468], [9.232, 0.253, 6.136], [7.298, 5.426, 10.731], [2.37, 4.438, 14.449], [0.744, 7.982, 7.697], [3.233, 3.182, 7.906], [9.786, 8.64, 7.608], [1.142, 7.586, 9.232], [7.53, 5.58, 7.93], [8.826, 3.444, 6.715], [0.48, 1.343, 7.754], [0.002, 1.269, 6.194], [3.533, 9.895, 5.344], [2.362, 5.934, 10.89], [3.462, 3.5, 6.307], [7.404, 2.807, 6.244], [4.726, 8.61, 7.308], [8.807, 0.345, 8.755], [3.287, 2.171, 5.4], [4.185, 7.482, 15.657], [3.953, 1.818, 8.455], [0.214, 1.612, 12.846], [2.821, 0.724, 5.947], [5.181, 4.916, 15.862], [9.991, 2.781, 5.787], [5.676, 1.77, 11.978], [9.069, 2.975, 8.257], [4.948, 6.359, 16.536], [6.768, 6.92, 7.508], [9.789, 1.638, 8.814], [0.836, 6.633, 6.767], [0.514, 2.157, 14.358], [7.237, 9.408, 7.262], [4.277, 10.094, 11.203], [10.36, 1.948, 10.28], [9.739, 3.965, 11.967], [3.229, 7.18, 5.694], [1.272, 0.677, 5.433], [8.142, 6.056, 11.948], [7.086, 3.25, 13.759], [6.207, 8.51, 9.557], [3.998, 3.204, 17.791], [0.927, -0.023, 17.808], [1.099, 1.274, 19.961], [10.095, 4.837, 23.639], [2.038, 4.843, 23.679], [7.606, 3.094, 21.871], [2.291, 1.255, 18.349], [0.89, -0.413, 23.259], [8.802, -0.43, 18.079], [10.132, 3.086, 21.682], [2.039, 8.336, 23.679], [9.189, 3.058, 18.041], [4.839, 4.849, 23.62], [10.346, -0.475, 19.517], [3.47, 8.341, 22.144], [10.46, 3.07, 19.635], [7.933, 6.456, 15.433], [6.432, 6.776, 17.115], [4.841, 1.348, 23.622], [6.126, 8.368, 19.202], [10.132, 6.588, 21.683], [4.881, 6.593, 21.662], [8.916, 8.339, 19.962], [6.791, 2.86, 18.978], [8.723, 4.844, 22.167], [0.914, 8.343, 19.482], [8.722, 1.344, 22.166], [0.89, 6.589, 23.261], [7.608, 6.596, 21.871], [6.131, -0.403, 23.254], [4.84, 8.346, 23.618], [2.293, 4.846, 18.204], [0.891, 3.088, 23.261], [2.352, -0.411, 21.861], [4.88, 3.092, 21.666], [3.586, -0.321, 17.939], [8.72, 8.006, 16.223], [6.148, 5.135, 19.414], [6.132, 3.095, 23.254], [8.991, 1.339, 20.024], [8.777, 6.45, 18.262], [7.28, 4.846, 23.683], [3.898, 1.422, 19.931], [2.354, 3.092, 21.864], [10.095, 8.345, 23.638], [7.868, 8.278, 18.023], [6.122, 0.475, 18.231], [2.042, 1.338, 23.678], [1.008, 4.84, 19.84], [6.132, 6.596, 23.251], [8.987, 4.692, 20.061], [1.378, 3.036, 18.078], [4.962, 6.742, 19.6], [7.834, 4.631, 18.366], [7.859, 4.52, 16.288], [3.471, 1.341, 22.147], [7.282, 1.348, 23.689], [7.604, -0.402, 21.872], [4.973, 3.294, 19.555], [7.28, 8.348, 23.684], [3.47, 4.844, 22.146], [4.808, 9.993, 19.453], [2.351, 6.591, 21.859], [8.722, 8.347, 22.165], [6.444, 7.216, 14.392], [3.727, 3.587, 14.186], [3.654, 4.874, 19.972], [4.879, -0.406, 21.665], [10.1, 1.338, 23.635], [10.13, -0.415, 21.68], [10.402, 6.611, 19.519], [7.988, 1.411, 18.198], [5.322, 8.587, 14.837], [2.215, 8.148, 12.436], [3.686, 9.058, 12.45], [4.051, 9.733, 14.083], [2.552, 4.57, 16.076], [5.226, 5.408, 13.187], [9.618, 2.298, 15.13], [8.044, 3.03, 15.276], [5.815, 0.697, 16.429], [3.716, 8.318, 20.041], [4.459, 1.608, 15.681], [6.148, 9.605, 15.93], [3.945, 6.302, 17.858], [4.159, 3.444, 15.97], [1.75, 1.311, 15.017], [1.064, 6.316, 17.81], [7.203, 1.812, 16.291], [2.066, 8.405, 17.137], [3.371, 0.98, 14.339]]}, "run_times": ["melt and quench of 2 cells with the learned potential PET-MAD, 64 runs (163 atoms): 3,071 to 5,896 s each on 4 vCPUs (AMD EPYC, Intel Xeon).", "r²SCAN relaxation, 128 runs (163 atoms): 116 to 960 s each on 16 vCPUs (AMD EPYC, Intel Xeon).", "HSE06 single point, 4 runs (163 atoms): 497 to 855 s each on 16 vCPUs (AMD EPYC, Intel Xeon)."]}